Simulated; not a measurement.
{"formula": "LaY2Rh", "space_group": "Cmcm", "property": "relaxed structure and formation energy", "method": {"name": "r²SCAN", "program": "dft", "known_error": "On alloys and other crystals with few anions or none in our tests, it missed measured formation enthalpies by 0.05 eV per atom and volumes by 1.5% on average. Its competing phases and elements may have used any of our builds. Put on one zero, their energies agreed within 0.13 meV per atom in nine of ten, but about one magnetic run in fifty ended in another state."}, "notes": ["A learned potential took the relaxation's first steps, and DFT finished it. No distortion of lower symmetry was looked for, except any that an order of spins or orbitals brings, so the crystal may be unstable against one.", "The hull is built from a list of measured and predicted phases of these elements, in the same method. Most of those were relaxed by a learned potential and then loosely by DFT, which in a few left the potential's cell as it was.", "In our tests the cohesive energies of 22 transition metals missed by 0.4 eV per atom on average, and a compound carries its elements' errors in proportion.", "The states at the Fermi level are averaged over about 0.1 eV.", "The formation energy is relative to double hcp La, hcp Y (ferromagnetic in r²SCAN, unlike the real metal; the moments lower that metal by about 40 meV per Y atom) and fcc Rh."], "caution": "Some of these results are doubtful; see the notes after them.", "structure": {"cell": {"a": 3.806, "b": 12.494, "c": 9.744}, "sites": [["La", "4c", 0, 0.0826, 0.25], ["Y", "8f", 0, 0.3568, 0.0715], ["Rh", "4c", 0, 0.7523, 0.25]], "relaxed_in": "r²SCAN", "before_relaxation": {"source": "a calculated one from the Alexandria database", "space_group": "Cmcm", "cell": {"a": 3.818, "b": 12.323, "c": 9.731}, "sites": [["La", "4c", 0, 0.079, 0.25], ["Y", "8f", 0, 0.3584, 0.0698], ["Rh", "4c", 0, 0.754, 0.25]]}}, "values": {"formation_energy_eV_per_atom": -0.465, "energy_above_hull_meV_per_atom": 41, "cohesive_energy_eV_per_atom": 4.87, "band_gap_eV": 0.0, "states_at_fermi_level_per_eV_per_atom": 1.14, "unenhanced_sommerfeld_coefficient_mJ_per_K2_per_mol_of_atoms": 2.69, "density_g_per_cm3": 6.02, "volume_Å3_per_atom": 28.96, "magnetic_order": "ferromagnetic", "kind_of_order_is_decided_in_this_method": false, "net_moment_μB_per_formula_unit": 0.8, "dimensions_of_bonding": 3, "is_polar": false, "nearest_neighbours_Å": {"La–Rh": 2.85, "Y–Rh": 2.89}, "neighbours": {"La": "2 Rh at 2.85 Å (84° apart), 10 Y (4 at 3.74, 4 at 3.82 and 2 at 3.84 Å) and 2 La at 3.81 Å", "Y": "3 Rh (2 at 2.89 and 1 at 3.42 Å, the nearest two 82° apart), 6 Y at 3.48 to 3.84 Å and 5 La (2 at 3.74, 2 at 3.82 and 1 at 3.84 Å)", "Rh": "2 La at 2.85 Å and 6 Y (4 at 2.89 and 2 at 3.42 Å)"}, "shortest_distances_of_other_pairs_Å": {"Rh–Rh": 3.81}, "lowest_mixture_of_other_formulas": [{"formula": "Y5Rh2", "space_group": "C2/c", "share_of_atoms": 0.7, "formation_energy_eV_per_atom": -0.586, "structure_is_by_analogy": true}, {"formula": "La7Rh3", "space_group": "P6_3mc", "share_of_atoms": 0.167, "formation_energy_eV_per_atom": -0.572, "structure_is_from": "the Materials Project"}, {"formula": "La", "share_of_atoms": 0.133}], "energy_above_that_mixture_meV_per_atom": 41}, "notes_on_the_results": {"notes": ["Another structure of this formula, one from Alexandria in space group Pnma, lies 40 meV per atom below the crystal. That structure has a formation energy of −0.505 eV per atom and 28.8 Å³ per atom, and is listed with 16 atoms in its primitive cell. On its own mesh of k-points, that structure's gap is zero in r²SCAN.", "The magnetic order is undecided, since a rougher run with opposed spins, which are slight within the atomic spheres, ended near or below parallel spins and wasn't followed up. DFT often gives a metal weak moments that the real one lacks, so this one's may not be real."]}, "run_times": {"relaxation_and_ground_state": ["The learned potential PET-MAD, first guess at the structure, which DFT may not use (8 atoms): 14 s on 4 vCPUs (AMD EPYC).", "r²SCAN single point, 10 runs (8 atoms): from 16 s (162 k-points, light settings) to 2.2 min (162 k-points, spin-polarised, light settings) on 4 vCPUs (Intel Xeon), summing to 11 min.", "r²SCAN single point, 2 runs (8 atoms, spin-polarised): 38 s (162 k-points, light settings) and 40 s (432 k-points) on 16 vCPUs (Intel Xeon).", "r²SCAN relaxation, 2 runs (8 atoms, 160 k-points, 5 steps): 15 s and 46 s (spin-polarised) on 16 vCPUs (Intel Xeon).", "r²SCAN single point with band energies (8 atoms, 432 k-points, bands at 168 k-points, spin-polarised): 85 s on 16 vCPUs (Intel Xeon).", "Together these used 1.7 vCPU-hours."]}}